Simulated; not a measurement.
{"material": "amorphous Hf₅₆Al₂₀Zr₁₇Nb₇ oxide", "nominal_atomic_percent": {"Al": 6.81, "Hf": 19.08, "Nb": 2.39, "O": 65.93, "Zr": 5.79}, "how_its_cells_were_made": "The learned potential PET-MAD-S 1.6 cooled 6 melts of about 99 atoms (starting temperature 4200 to 4500 K) at 92 to 99 K/ps, with its pressure corrected to DFT's, to 45% of their starting temperature, and then to 300 K in a few ps. VASP, in r²SCAN+rVV10 without spin, then relaxed each glass's atoms and volume at 0 K. Springs kept the hot anions from pairing. So fast a quench leaves more disorder than a real glass has, and the composition may really crystallise or unmix.", "cell": "Number 5 of 6. One cell's values scatter about the glass's.", "atoms_in_the_cell": {"Al": 7, "Hf": 19, "Nb": 3, "O": 68, "Zr": 6}, "structure": {"method": "A learned potential's quench, last relaxed in r²SCAN+rVV10 by our DFT code.", "cubic_cell_side_angstrom": 10.77, "positions_angstrom": {"Al": [[1.56, 1.03, 2.95], [7.36, 5.82, 8.27], [2.91, 4.95, 2.45], [1.27, 5.97, 10.45], [8.17, 3.21, 6.37], [3.9, 10.7, 3.6], [7.29, 8.45, 8.84]], "Hf": [[2.36, 9.32, 0.89], [9.14, 0.8, 3.81], [8.04, 9.15, 1.53], [4.96, 7.8, 6.61], [0.44, 3.92, 4.61], [6.52, 2.85, 8.86], [5.16, 10.21, 10.07], [9.78, 4.06, 9.2], [4.26, 2.16, 0.77], [1.45, 1.17, 10.03], [4.92, 2.63, 3.83], [2.51, 6.36, 5.14], [9.69, 6.29, 6.31], [7.64, 8.94, 5.88], [10.69, 9.0, 4.78], [10.57, 3.66, 1.45], [4.74, 6.85, 9.91], [5.02, 4.49, 6.44], [7.56, 1.71, 1.12]], "Nb": [[8.8, 0.03, 9.39], [1.84, 0.93, 6.41], [0.39, 8.81, 8.5]], "O": [[8.5, 2.33, 4.84], [5.26, 0.66, 4.43], [1.03, 7.29, 9.14], [5.96, 2.94, 0.07], [8.02, 1.74, 9.79], [6.6, 2.52, 2.72], [7.16, 9.46, 10.33], [10.49, 0.41, 8.86], [0.79, 10.22, 6.57], [2.72, 2.81, 10.46], [3.27, 9.42, 2.65], [5.28, 6.15, 7.91], [9.3, 2.17, 2.34], [3.08, 5.73, 9.88], [2.5, 0.55, 4.56], [4.65, 6.13, 5.28], [0.95, 2.71, 2.91], [5.39, 8.58, 8.64], [10.7, 2.61, 10.5], [10.73, 8.03, 6.72], [4.25, 2.66, 5.78], [10.22, 5.41, 0.25], [5.82, 0.58, 0.85], [0.96, 7.42, 3.99], [7.1, 5.68, 2.81], [7.66, 4.49, 9.6], [8.31, 3.89, 1.26], [3.07, 7.98, 6.22], [0.68, 5.52, 5.84], [7.0, 4.43, 7.19], [9.21, 5.78, 8.14], [6.19, 7.95, 4.82], [1.55, 5.0, 1.34], [3.43, 0.22, 7.11], [1.2, 7.61, 0.93], [6.89, 2.01, 6.94], [1.86, 2.04, 8.14], [3.44, 0.38, 10.66], [0.89, 4.73, 9.04], [9.0, 7.64, 4.97], [9.79, 8.75, 2.77], [7.9, 9.92, 7.88], [8.99, 0.01, 0.53], [3.56, 1.37, 2.56], [9.32, 3.01, 7.67], [9.51, 8.74, 9.36], [2.99, 4.94, 6.81], [3.99, 8.51, 10.76], [9.02, 10.2, 5.3], [1.32, 0.37, 1.27], [4.71, 3.53, 8.34], [10.06, 4.94, 3.06], [5.79, 9.71, 6.39], [8.99, 4.6, 5.36], [7.51, 7.43, 7.27], [7.73, 0.03, 2.71], [5.48, 6.07, 0.81], [2.27, 4.56, 4.08], [5.53, 0.89, 8.77], [0.73, 2.34, 5.68], [6.3, 8.43, 2.12], [1.61, 9.83, 9.66], [6.19, 3.99, 4.71], [0.24, 0.05, 3.75], [3.53, 6.5, 3.03], [8.69, 7.22, 1.19], [4.16, 3.74, 2.22], [7.04, 6.88, 9.7]], "Zr": [[5.25, 0.85, 6.62], [7.48, 5.68, 0.66], [5.53, 6.95, 3.14], [7.94, 3.96, 3.46], [10.53, 6.94, 2.18], [2.68, 3.98, 8.58]]}}, "density": {"method": "The volume that VASP's r²SCAN+rVV10 gave after the learned potential's quench.", "known_error": "It was 4% from the measured density (root mean square) in 45 oxide glasses and dense films.", "g_per_cm3": 7.3}, "thermal_conductivity": {"method": "Calculated by the harmonic theory of Allen and Feldman, in r²SCAN+rVV10 without spin, by our plane-wave PAW DFT code. That relaxed the cell's atoms again at its volume, to 0.003 eV/Å, and found its force constants by perturbation theory, at 500 eV and Γ. They were interpolated to 4×4×4 wavevectors, with the long-ranged forces of the Born charges. A mode's diffusivity sums its couplings to the others by the heat flux, and we gave that sum's delta function a Gaussian's standard deviation of 1.2 meV, which is four spacings of the lower half of the modes. The modes have Bose–Einstein statistics, and the structure is frozen at every temperature. Anharmonicity, the long free paths of sound waves, any electrons' heat and a film's interfaces are left out.", "known_error": "It usually reads low, and it failed its check on films. For about 55 bulk oxide glasses at room temperature, it gave a median 0.8 of the measured value, and 0.65 to 1.1 for eight in ten. About a quarter of those were measured as diffusivities, which we multiplied by our own heat capacities. For 19 oxide and nitride films the median was 0.8 too, but that range was 0.5 to 1.6, and it predicted the changes between one laboratory's films no better than assuming none. In–Zn and In–Ga–Zn oxides read 0.45 to 0.75, and no oxide of Hf or Zr could be checked. Other temperatures are nearly unchecked, and the cold values can be much lower still, as Si₃N₄'s was at 100 K.", "at_300_k_w_per_m_k": 0.854, "along_x_y_and_z_at_300_k_w_per_m_k": [0.826, 0.863, 0.873], "by_temperature_w_per_m_k": {"100 K": 0.397, "150 K": 0.562, "200 K": 0.69, "250 K": 0.785, "300 K": 0.854, "400 K": 0.943, "500 K": 0.993, "600 K": 1.02}}, "dielectric_response": {"method": "Perturbation theory in r²SCAN+rVV10 by our DFT code, on a shifted 2×2×2 mesh, with the ions' part from the harmonic modes at Γ. One soft mode can dominate that part in a cell.", "known_error": "These weren't themselves checked against measurements. In 356 oxide cells both constants were a median 2% above those of a method in VASP, whose static constant erred by about 25% against measured oxides. That one was 1.6 to 1.8 times too high for five of nine films with much La or Zr, and only 0.4 to 0.6 of the four highest measured constants, those of Nb₂O₅, SrTa₂O₆, LaLuO₃ and a bismuth borate.", "electronic_dielectric_constant": 4.21, "static_dielectric_constant": 17.8, "mean_born_charges_e": {"Al": 3.12, "Hf": 4.9, "Nb": 5.61, "O": -2.39, "Zr": 5.13}}, "run_times": ["r²SCAN+rVV10 relaxation, perturbation theory with a field and Allen–Feldman sums in our DFT code (103 atoms): 794 s on 16 vCPUs (AMD EPYC)."]}